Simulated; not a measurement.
{"material": "amorphous Si₀.₆Be₀.₄O₁.₆ on 4H-SiC", "family": "amorphous insulators on GaN and silicon carbide", "design": {"channel": "4H-SiC", "host": "Si", "guest": "Be", "share": 0.4, "nitrogen": 0}, "what": "one cell of amorphous Si₀.₆Be₀.₄O₁.₆", "formula": "Be19O77Si29", "method": "Quenched from the melt with the learned potential PET-MAD, which also gave the vibrations, and relaxed with its cell in r²SCAN (our DFT code). The gap with vibrations is from one snapshot, so its difference from the gap at rest is noisy. A gap is at Γ. It passes over one filled level for every 20 anions, and up to as many empty ones that are spread over fewer than ten atoms. The optical permittivity is from r²SCAN in VASP.", "check_against_measurements": {"summary": "Barriers for holes were compared with 18 photoemission values from three groups, mostly of simple oxides on GaN. A change of insulator within one group's values was 0.63 eV off, against 1.03 eV for predicting no change, but among the metal oxides alone it was hardly better than predicting no change. Barriers for electrons failed the same check (1.6 eV off, no better than no change), and oxynitrides, the interface's own dipole and the other properties are unchecked.", "properties": {"barrier for holes": {"bar": "missed, with an error in a change of 0.63 eV, where 0.5 was allowed and predicting no change gives 1.03", "least_change_taken_as_resolved": "0.65 eV"}}, "failed": {"barrier for electrons": "an error in a change of 1.63 eV, against a bar of 0.50 and 1.60 for predicting no change"}}, "known_limit": "Against 12 measured cases on GaN and SiC, ten of this method's conduction edges were within about 0.8 eV, as often high as low. MgO's was about 3 eV too low, and that of an oxide of Al and Ti 1.5 eV too high. So a change in the barrier for electrons between insulators was no better than predicting none.", "caveats": ["By our own rule, a cell is partly crystallised if its cations' strongest Bragg peak is over half a perfect crystal's. Glassy ones have 0.15 to 0.4 of it, and some lie between.", "The hybrid's gaps of these glasses can miss those of real films by about 2 eV either way. Silica's is 9.9 eV against a measured 8.9 (Afanas'ev and Stesmans, 2000), and MgO's barriers on GaN are 2.3 eV for holes and 0.1 for electrons, against a measured 1.2 and 2.8 (Supardan and colleagues, 2019)."], "quench_ps": 14.1, "partly_crystallised": false, "density_g_cm3": 2.136, "optical_permittivity_zz": 2.178, "gap_ev": {"r2scan": 5.717, "hse06": 6.834, "dielectric_dependent_pbe0": 9.729, "dielectric_dependent_pbe0_with_vibrations": 9.423}, "cations": {"Be": {"anions_around": 3.368, "median_bond_angstrom": 1.585}, "Si": {"anions_around": 4.0, "median_bond_angstrom": 1.62}}, "largest_force_left_ev_angstrom": 0.044, "structure_from_learned_potential": {"lattice_angstrom": [[11.945, 0.0, 0.0], [0.0, 11.945, 0.0], [0.0, 0.0, 11.945]], "sites_fractional": [["O", 0.0519, 0.6221, 0.9075], ["O", 0.1172, 0.4273, 0.8054], ["O", 0.0838, 0.5596, 0.2921], ["O", 0.0695, 0.1668, 0.2241], ["O", 0.5023, 0.6104, 0.0754], ["O", 0.5217, 0.3853, 0.0858], ["O", 0.0365, 0.0228, 0.6753], ["Si", 0.7145, 0.8851, 0.7295], ["O", 0.0537, 0.0085, 0.085], ["O", 0.6547, 0.0176, 0.1711], ["O", 0.447, 0.5035, 0.8525], ["O", 0.453, 0.9967, 0.2347], ["O", 0.2448, 0.518, 0.9559], ["O", 0.9575, 0.9685, 0.8856], ["Si", 0.2576, 0.9118, 0.8279], ["O", 0.9851, 0.8383, 0.476], ["Si", 0.2447, 0.1286, 0.5421], ["Be", 0.6361, 0.0632, 0.0263], ["Si", 0.5974, 0.2996, 0.0166], ["Si", 0.6366, 0.8052, 0.4534], ["O", 0.7947, 0.0789, 0.4695], ["Si", 0.9918, 0.7553, 0.5872], ["Si", 0.8171, 0.361, 0.1132], ["Be", 0.9457, 0.9418, 0.7278], ["Si", 0.4664, 0.4951, 0.1425], ["Si", 0.7096, 0.6788, 0.8548], ["Be", 0.8086, 0.1445, 0.3603], ["O", 0.1811, 0.7854, 0.3893], ["O", 0.2364, 0.0405, 0.7791], ["Be", 0.2358, 0.4662, 0.0768], ["Be", 0.012, 0.6397, 0.2298], ["Be", 0.9468, 0.8281, 0.1598], ["O", 0.5242, 0.5053, 0.265], ["O", 0.7214, 0.5483, 0.5996], ["Si", 0.4304, 0.6649, 0.5263], ["Si", 0.3112, 0.2724, 0.3349], ["Be", 0.062, 0.3212, 0.0718], ["O", 0.5581, 0.9811, 0.9607], ["O", 0.2029, 0.8464, 0.7209], ["O", 0.9637, 0.8182, 0.6999], ["Si", 0.327, 0.1453, 0.7653], ["O", 0.3846, 0.8863, 0.8492], ["Be", 0.16, 0.9631, 0.656], ["O", 0.3448, 0.1607, 0.6321], ["Si", 0.4749, 0.4677, 0.3849], ["O", 0.0018, 0.8111, 0.0376], ["Be", 0.8404, 0.1921, 0.5233], ["O", 0.8166, 0.4686, 0.0322], ["O", 0.4396, 0.1013, 0.8281], ["O", 0.3527, 0.2053, 0.2238], ["Si", 0.0622, 0.8386, 0.3632], ["Si", 0.1417, 0.2967, 0.8445], ["O", 0.6583, 0.557, 0.8399], ["Be", 0.6223, 0.8893, 0.9007], ["Be", 0.4805, 0.9691, 0.8229], ["O", 0.2076, 0.3605, 0.3268], ["O", 0.5786, 0.4119, 0.6941], ["O", 0.9914, 0.3667, 0.3219], ["O", 0.2421, 0.6167, 0.7807], ["Si", 0.0304, 0.161, 0.6619], ["O", 0.1215, 0.418, 0.1357], ["O", 0.8219, 0.2683, 0.4126], ["Be", 0.7756, 0.9816, 0.5519], ["Si", 0.3557, 0.0768, 0.1739], ["O", 0.609, 0.3497, 0.8929], ["O", 0.7932, 0.4007, 0.2397], ["O", 0.713, 0.6524, 0.1195], ["O", 0.505, 0.6009, 0.62], ["Si", 0.7921, 0.0205, 0.1529], ["Be", 0.4627, 0.0912, 0.9634], ["O", 0.0524, 0.2178, 0.7822], ["O", 0.5595, 0.8151, 0.1471], ["O", 0.7811, 0.056, 0.0207], ["O", 0.055, 0.9613, 0.3048], ["O", 0.7503, 0.907, 0.8684], ["Si", 0.1091, 0.0397, 0.2077], ["O", 0.9044, 0.6556, 0.5601], ["O", 0.6201, 0.7501, 0.9428], ["Be", 0.3367, 0.5553, 0.862], ["O", 0.2188, 0.998, 0.5489], ["Si", 0.7965, 0.604, 0.5025], ["O", 0.5779, 0.4504, 0.4718], ["O", 0.3993, 0.5715, 0.4313], ["Si", 0.5659, 0.9252, 0.2273], ["O", 0.365, 0.0781, 0.0424], ["O", 0.1721, 0.8969, 0.9324], ["O", 0.8472, 0.9033, 0.1722], ["Si", 0.8621, 0.3882, 0.356], ["O", 0.725, 0.7464, 0.7396], ["Si", 0.105, 0.4289, 0.2739], ["O", 0.9406, 0.6287, 0.1107], ["O", 0.5599, 0.1712, 0.0139], ["Be", 0.0005, 0.688, 0.9981], ["O", 0.7213, 0.698, 0.4354], ["O", 0.8119, 0.9709, 0.6795], ["Si", 0.5666, 0.4563, 0.8221], ["O", 0.3142, 0.7131, 0.5735], ["O", 0.8393, 0.5015, 0.4231], ["O", 0.2828, 0.1741, 0.4218], ["O", 0.4135, 0.3491, 0.3788], ["O", 0.124, 0.2823, 0.9748], ["O", 0.9118, 0.2043, 0.6199], ["O", 0.2706, 0.2582, 0.8151], ["O", 0.1313, 0.1975, 0.5782], ["Si", 0.595, 0.7072, 0.0758], ["Be", 0.9523, 0.1955, 0.1964], ["O", 0.625, 0.8854, 0.3428], ["Si", 0.1489, 0.5476, 0.859], ["Be", 0.2068, 0.7308, 0.4983], ["O", 0.9349, 0.2912, 0.1081], ["Be", 0.8338, 0.9832, 0.9235], ["O", 0.6883, 0.8827, 0.5539], ["O", 0.9992, 0.7639, 0.2616], ["O", 0.5842, 0.9119, 0.7611], ["Si", 0.5953, 0.5014, 0.5958], ["O", 0.1175, 0.7, 0.5904], ["O", 0.5105, 0.7628, 0.4767], ["O", 0.24, 0.0167, 0.2109], ["Si", 0.8197, 0.6009, 0.0538], ["Be", 0.2206, 0.7164, 0.6831], ["O", 0.8425, 0.1221, 0.2345], ["O", 0.3351, 0.481, 0.1507], ["Si", 0.0499, 0.9263, 0.9774], ["O", 0.7189, 0.2813, 0.0743], ["O", 0.8223, 0.665, 0.9326]]}, "structure_after_r2scan": {"lattice_angstrom": [[11.962, 0.318, -0.009], [0.318, 11.795, 0.247], [-0.009, 0.247, 12.235]], "sites_fractional": [["O", 0.0473, 0.6212, 0.9021], ["O", 0.1066, 0.4316, 0.7971], ["O", 0.0847, 0.5543, 0.2783], ["O", 0.0649, 0.1536, 0.2069], ["O", 0.5037, 0.6164, 0.0787], ["O", 0.5069, 0.3909, 0.0908], ["O", 0.0318, 0.0246, 0.6683], ["Si", 0.7225, 0.8994, 0.7477], ["O", 0.0667, 0.9579, 0.1144], ["O", 0.6542, 0.0166, 0.1698], ["O", 0.4509, 0.5139, 0.8531], ["O", 0.4578, 0.9984, 0.2416], ["O", 0.2409, 0.501, 0.9497], ["O", 0.9688, 0.0012, 0.9176], ["Si", 0.2592, 0.908, 0.8302], ["O", 0.9808, 0.8101, 0.4576], ["Si", 0.2456, 0.1279, 0.5472], ["Be", 0.6342, 0.0712, 0.0286], ["Si", 0.5923, 0.309, 0.0273], ["Si", 0.6357, 0.7997, 0.4471], ["O", 0.7864, 0.0806, 0.4625], ["Si", 0.9916, 0.7407, 0.5766], ["Si", 0.8091, 0.3658, 0.1189], ["Be", 0.9339, 0.945, 0.6753], ["Si", 0.4577, 0.5045, 0.1477], ["Si", 0.7125, 0.6842, 0.8593], ["Be", 0.8052, 0.1445, 0.3535], ["O", 0.1877, 0.7666, 0.3916], ["O", 0.2305, 0.0395, 0.7814], ["Be", 0.2342, 0.4647, 0.0749], ["Be", 0.0162, 0.6421, 0.215], ["Be", 0.9722, 0.8498, 0.1481], ["O", 0.513, 0.5048, 0.2699], ["O", 0.7316, 0.526, 0.5989], ["Si", 0.4349, 0.6659, 0.5261], ["Si", 0.3187, 0.2698, 0.3427], ["Be", 0.0548, 0.3178, 0.0695], ["O", 0.5603, 0.9889, 0.967], ["O", 0.2024, 0.8431, 0.7294], ["O", 0.9572, 0.8205, 0.6733], ["Si", 0.3162, 0.1454, 0.7702], ["O", 0.3888, 0.8847, 0.8486], ["Be", 0.159, 0.9604, 0.6592], ["O", 0.3363, 0.163, 0.6402], ["Si", 0.4747, 0.4649, 0.3921], ["O", 0.9987, 0.8052, 0.0234], ["Be", 0.8357, 0.19, 0.5105], ["O", 0.806, 0.4718, 0.0326], ["O", 0.4298, 0.1044, 0.8368], ["O", 0.3568, 0.2069, 0.2326], ["Si", 0.069, 0.8229, 0.3571], ["Si", 0.1229, 0.2975, 0.8383], ["O", 0.6606, 0.5672, 0.8367], ["Be", 0.6326, 0.9024, 0.9095], ["Be", 0.4788, 0.9729, 0.8321], ["O", 0.2118, 0.3581, 0.3273], ["O", 0.5855, 0.4122, 0.7056], ["O", 0.9972, 0.3601, 0.3138], ["O", 0.2395, 0.6121, 0.782], ["Si", 0.0243, 0.1665, 0.6517], ["O", 0.1267, 0.4032, 0.1315], ["O", 0.8265, 0.2663, 0.3993], ["Be", 0.7519, 0.9829, 0.5401], ["Si", 0.3586, 0.0807, 0.1809], ["O", 0.6186, 0.3641, 0.909], ["O", 0.7972, 0.4168, 0.2389], ["O", 0.7127, 0.6576, 0.1223], ["O", 0.5184, 0.6026, 0.6161], ["Si", 0.7903, 0.0218, 0.1521], ["Be", 0.4595, 0.1004, 0.9694], ["O", 0.0429, 0.2241, 0.7664], ["O", 0.5524, 0.8219, 0.1387], ["O", 0.7755, 0.0683, 0.0241], ["O", 0.0668, 0.9581, 0.3233], ["O", 0.7641, 0.9243, 0.8746], ["Si", 0.116, 0.0263, 0.2185], ["O", 0.9108, 0.636, 0.5679], ["O", 0.6246, 0.7589, 0.9451], ["Be", 0.3328, 0.5474, 0.8624], ["O", 0.2243, 0.9959, 0.559], ["Si", 0.8043, 0.5906, 0.5075], ["O", 0.5783, 0.4412, 0.4794], ["O", 0.3997, 0.5705, 0.4406], ["Si", 0.5688, 0.9221, 0.223], ["O", 0.3661, 0.0878, 0.0521], ["O", 0.1808, 0.8943, 0.9379], ["O", 0.855, 0.9041, 0.1659], ["Si", 0.8694, 0.3884, 0.3498], ["O", 0.7348, 0.7598, 0.7502], ["Si", 0.1076, 0.4221, 0.2654], ["O", 0.9414, 0.6224, 0.1076], ["O", 0.5554, 0.1818, 0.0152], ["Be", 0.9857, 0.6855, 0.9859], ["O", 0.7241, 0.6883, 0.4442], ["O", 0.799, 0.9761, 0.6656], ["Si", 0.5728, 0.4656, 0.8262], ["O", 0.3193, 0.7129, 0.5796], ["O", 0.8509, 0.495, 0.4242], ["O", 0.2928, 0.1701, 0.4306], ["O", 0.4167, 0.3457, 0.3865], ["O", 0.0923, 0.2808, 0.963], ["O", 0.9039, 0.2063, 0.6059], ["O", 0.2544, 0.2568, 0.8187], ["O", 0.1262, 0.1985, 0.5703], ["Si", 0.5932, 0.7123, 0.0749], ["Be", 0.9458, 0.1876, 0.1899], ["O", 0.6328, 0.8663, 0.3279], ["Si", 0.1445, 0.5435, 0.8555], ["Be", 0.2125, 0.7219, 0.5044], ["O", 0.9276, 0.2925, 0.1105], ["Be", 0.8434, 0.0021, 0.9332], ["O", 0.6759, 0.8867, 0.5335], ["O", 0.0197, 0.7677, 0.2449], ["O", 0.5919, 0.9284, 0.7736], ["Si", 0.603, 0.4927, 0.5981], ["O", 0.1226, 0.6957, 0.5941], ["O", 0.5082, 0.7619, 0.4664], ["O", 0.2481, 0.0173, 0.2199], ["Si", 0.8191, 0.6023, 0.0592], ["Be", 0.2224, 0.7141, 0.6864], ["O", 0.8389, 0.1195, 0.2324], ["O", 0.3254, 0.5016, 0.1478], ["Si", 0.0582, 0.9217, 0.9844], ["O", 0.7074, 0.2883, 0.0977], ["O", 0.8246, 0.6672, 0.9376]]}, "run_times": ["r²SCAN and HSE06 on the channel's crystal in our DFT code (8 atoms): 8 s on 16 vCPUs (Intel Xeon).", "melt, quench and vibrations of the glass with PET-MAD, 6 runs (125 atoms): 1,884 to 1,982 s each on 4 vCPUs (AMD EPYC).", "r²SCAN relaxation of the glass in our DFT code, 6 runs (125 atoms): 118 to 364 s each on 16 vCPUs (AMD EPYC).", "levels of the glass in our DFT code, once with HSE06 and twice with dielectric-dependent PBE0, 6 runs (125 atoms): 246 to 397 s each on 16 vCPUs (AMD EPYC, Intel Xeon).", "melt and quench of the insulator on the channel with PET-MAD, 10 runs (297 atoms): 698 to 1,826 s each on 16 vCPUs (AMD EPYC, Intel Xeon).", "r²SCAN relaxation of the stack in our DFT code, 10 runs (393 atoms): 160 to 346 s each on 16 vCPUs (AMD EPYC, Intel Xeon)."]}